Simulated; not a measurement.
{"formula": "Sr4AgN", "space_group": "P2_1/c", "property": "relaxed structure and formation energy", "method": {"name": "r²SCAN", "program": "dft", "known_error": "On alloys and other crystals with few anions or none in our tests, it missed measured formation enthalpies by 0.05 eV per atom and volumes by 1.5% on average. Its competing phases and elements may have used any of our builds. Put on one zero, their energies agreed within 0.13 meV per atom in nine of ten, but about one magnetic run in fifty ended in another state."}, "notes": ["The hull is built from a list of measured and predicted phases of these elements, in the same method. Most of those were relaxed by a learned potential and then loosely by DFT, which in a few left the potential's cell as it was.", "In our tests the cohesive energies of 22 transition metals missed by 0.4 eV per atom on average, and a compound carries its elements' errors in proportion.", "The states at the Fermi level are averaged over about 0.1 eV.", "A label such as Sr1 counts that element's sites, in the structure's order.", "The formation energy is relative to fcc Sr (ferromagnetic in r²SCAN, unlike the real metal; the moments lower that metal by about 8 meV per Sr atom), fcc Ag and N₂ molecules.", "Our list of phases has no other structure of this formula, so none was compared."], "caution": "Some of these results are doubtful; see the notes after them.", "values": {"formation_energy_eV_per_atom": -0.334, "energy_above_hull_meV_per_atom": 106, "cohesive_energy_eV_per_atom": 2.81, "band_gap_eV": 0.0, "states_at_fermi_level_per_eV_per_atom": 0.51, "unenhanced_sommerfeld_coefficient_mJ_per_K2_per_mol_of_atoms": 1.19, "density_g_per_cm3": 3.61, "volume_Å3_per_atom": 36.21, "magnetic_order": "none", "dimensions_of_bonding": 3, "is_polar": false, "nearest_neighbours_Å": {"Sr–N": 2.42, "Sr–Ag": 3.29}, "neighbours": {"Sr1": "2 N at 2.67 and 2.69 Å (167° apart), 6 Sr at 3.54 to 3.71 Å and 1 Ag at 3.57 Å", "Sr2": "1 N at 2.42 Å and 2 Ag at 3.29 and 3.36 Å", "Sr3": "1 N at 2.42 Å and 2 Ag at 3.30 and 3.35 Å", "Sr4": "1 N at 2.44 Å and 2 Ag at 3.32 and 3.38 Å", "Ag": "7 Sr at 3.29 to 3.57 Å", "N": "5 Sr at 2.42 to 2.69 Å [NSr₅ trigonal bipyramid]"}, "lowest_mixture_of_other_formulas": [{"formula": "Sr2N", "space_group": "R-3m", "share_of_atoms": 0.5, "formation_energy_eV_per_atom": -0.683, "structure_is_from": "the Materials Project"}, {"formula": "Sr5Ag2", "space_group": "C2/c", "share_of_atoms": 0.292, "formation_energy_eV_per_atom": -0.168, "structure_is_from": "Alexandria"}, {"formula": "Sr3Ag2", "space_group": "R-3", "share_of_atoms": 0.208, "formation_energy_eV_per_atom": -0.236, "structure_is_from": "the Materials Project"}], "energy_above_that_mixture_meV_per_atom": 106}, "structure": {"cell": {"a": 7.401, "b": 11.865, "c": 10.635, "beta": 111.46}, "sites": [["Sr", "4e", 0.093, 0.2263, 0.1463], ["Sr", "4e", 0.2421, 0.069, 0.4531], ["Sr", "4e", 0.2466, 0.0756, 0.9164], ["Sr", "4e", 0.2779, 0.7527, 0.1974], ["Ag", "4e", 0.4581, 0.4875, 0.7391], ["N", "4e", 0.0755, 0.2474, 0.3913]], "relaxed_in": "r²SCAN", "before_relaxation": {"source": "a calculated one from the Alexandria database", "space_group": "P2_1/c", "cell": {"a": 7.421, "b": 11.964, "c": 10.664, "beta": 115.02}, "sites": [["Sr", "4e", 0.0168, 0.1896, 0.0907], ["Sr", "4e", 0.2347, 0.0685, 0.4456], ["Sr", "4e", 0.2511, 0.1068, 0.8697], ["Sr", "4e", 0.3215, 0.7207, 0.2457], ["Ag", "4e", 0.3712, 0.51, 0.6904], ["N", "4e", 0.0377, 0.2292, 0.3309]]}}, "notes_on_the_results": {"notes": ["DFT reaches this structure both by itself and after a learned potential has taken the relaxation's first steps. No distortion of lower symmetry was looked for, except any that an order of spins or orbitals brings, so the crystal may be unstable against one.", "The crystal's relaxation moved far from the starting structure.", "No moments survive from a start with parallel spins. The first, coarse run had moments, which died in the relaxation."]}, "run_times": {"relaxation_and_ground_state": ["The learned potential PET-MAD, first guess at the structure, which DFT may not use (24 atoms): 15 s on 4 vCPUs (Intel Xeon).", "r²SCAN single point, 4 runs (24 atoms): from 6 s (40 k-points, light settings) to 31 s (40 k-points, spin-polarised, light settings) on 16 vCPUs (AMD EPYC), summing to 73 s.", "r²SCAN relaxation, 5 runs (24 atoms): from 8 s (20 k-points, 4 steps) to 15 min (48 k-points, spin-polarised, 12 steps) on 16 vCPUs, summing to 29 min.", "r²SCAN single point with band energies (24 atoms, 60 k-points, bands at 126 k-points): 57 s on 16 vCPUs (Intel Xeon).", "Together these used 8.3 vCPU-hours."]}}